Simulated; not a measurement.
{"formula": "Li3FeO2F2", "space_group": "P2/c", "property": "relaxed structure and formation energy", "method": {"name": "r²SCAN+U (U = 2.5 eV on Fe)", "program": "dft", "known_error": "On oxides and halides with a U in our tests, it missed measured formation enthalpies by 0.03 eV per atom and volumes by 1% on average. Its competing phases and elements may have used any of our builds. Put on one zero, their energies agreed within 0.13 meV per atom in nine of ten, but about one magnetic run in fifty ended in another state."}, "notes": ["A learned potential took the relaxation's first steps, and DFT finished it. No distortion of lower symmetry was looked for, except any that an order of spins or orbitals brings, so the crystal may be unstable against one.", "The hull is built from a list of measured and predicted phases of these elements, in the same method. Most of those were relaxed by a learned potential and then loosely by DFT, which in a few left the potential's cell as it was.", "The energies of the metals with a U, and of O₂, F₂ and Cl₂, each have a shift that is fitted to measured formation enthalpies.", "In our tests on fluorides of Cr and Co, the method favoured the metal's higher valence by about 0.2 eV per metal atom, which bears on the energy above the hull.", "A label such as Li1 counts that element's sites, in the structure's order.", "The formation energy is relative to bcc Li, Fe's fitted energy, O₂'s fitted energy and F₂'s fitted energy.", "Our list of phases has no other structure of this formula, so none was compared.", "The relaxed crystal is itself among the listed phases, one from the Materials Project.", "Its gap is called direct or indirect in the zone of the magnetic cell, which is twice as large as the crystal's primitive cell and folds its bands.", "In our tests on oxides, the gap in r²SCAN with a U missed measured ones by 0.5 eV on average, and was about as often too wide as too narrow.", "r²SCAN+U can choose the wrong magnetic order, or give one to a crystal that really has none."], "structure": {"cell": {"a": 5.027, "b": 5.847, "c": 5.051, "beta": 108.83}, "sites": [["Li", "2e", 0, 0.1169, 0.25], ["Li", "2e", 0, 0.64, 0.25], ["Li", "2f", 0.5, 0.3735, 0.25], ["Fe", "2f", 0.5, 0.9001, 0.25], ["O", "4g", 0.2652, 0.1241, 0.9938], ["F", "4g", 0.2525, 0.3784, 0.5092]], "relaxed_in": "r²SCAN+U (U = 2.5 eV on Fe)", "before_relaxation": {"source": "a calculated one from the Materials Project", "space_group": "P2/c", "cell": {"a": 5.109, "b": 5.937, "c": 5.114, "beta": 108.8}, "sites": [["Li", "2e", 0, 0.117, 0.25], ["Li", "2e", 0, 0.6399, 0.25], ["Li", "2f", 0.5, 0.3733, 0.25], ["Fe", "2f", 0.5, 0.9027, 0.25], ["O", "4g", 0.2676, 0.1231, 0.9929], ["F", "4g", 0.2529, 0.3765, 0.5091]]}}, "values": {"formation_energy_eV_per_atom": -2.482, "energy_above_hull_meV_per_atom": 83, "band_gap_eV": 2.52, "gap_is_direct": false, "least_direct_gap_eV": 2.56, "density_g_per_cm3": 3.47, "volume_Å3_per_atom": 8.78, "magnetic_order": "antiferromagnetic", "kind_of_order_is_decided_in_this_method": true, "net_moment_μB_per_formula_unit": 0.0, "dimensions_of_bonding": 3, "is_polar": false, "nearest_neighbours_Å": {"Fe–O": 1.95, "Li–F": 2.02, "Li–O": 2.03}, "neighbours": {"Li1": "4 O (2 at 2.05 and 2 at 2.14 Å) and 2 F at 2.14 Å [LiO₄F₂ octahedron]", "Li2": "4 F (2 at 2.02 and 2 at 2.14 Å) and 2 O at 2.03 Å [LiF₄O₂ octahedron, angles 88 to 95°]", "Li3": "4 F (2 at 2.04 and 2 at 2.08 Å) and 2 O at 2.05 Å [LiF₄O₂ octahedron, angles 87 to 94°]", "Fe": "4 O (2 at 1.95 and 2 at 1.97 Å) and 2 F at 2.17 Å [FeO₄F₂ octahedron, angles 83 to 96°]", "O": "2 Fe at 1.95 and 1.97 Å and 4 Li (1 at 2.03, 2 at 2.05 and 1 at 2.14 Å)", "F": "5 Li at 2.02 to 2.14 Å and 1 Fe at 2.17 Å"}, "shortest_distances_of_other_pairs_Å": {"Li–Fe": 2.77, "Fe–Fe": 2.78, "Li–Li": 2.79}, "lowest_mixture_of_other_formulas": [{"formula": "LiF", "space_group": "Fm-3m", "share_of_atoms": 0.5, "formation_energy_eV_per_atom": -3.182, "structure_is_from": "the Materials Project"}, {"formula": "LiFeO2", "space_group": "I4_1/amd", "share_of_atoms": 0.5, "formation_energy_eV_per_atom": -1.949, "structure_is_from": "the Materials Project"}], "energy_above_that_mixture_meV_per_atom": 83}, "notes_on_the_results": {"notes": ["Through its 4 O and 2 F, Li1 shares edges with 8 Li and 4 Fe, and corners with 4 Li (Li–O/F–Li 175 to 178°) and 2 Fe. Through its 2 O and 4 F, Li2 shares edges with 10 Li and 2 Fe, and corners with 2 Li (Li–F–Li 176°) and 4 Fe. Through its 2 O and 4 F, Li3 shares edges with 8 Li and 4 Fe, and corners with 6 Li (Li–F/O–Li 175 to 178°). Through its 4 O and 2 F, Fe shares edges with 10 Li and 2 Fe, and corners with 6 Li.", "Occupations of the d shells' natural orbitals, out of 1 for each spin, with U = 2.5 eV on Fe: Fe, majority 1.00 × 3, 0.99 × 2 and minority 0.29, 0.23, 0.11 × 2, 0.10."]}, "run_times": {"relaxation_and_ground_state": ["The learned potential PET-OMat, first guess at the structure, which DFT may not use (16 atoms): 7 s on 4 vCPUs (Intel Xeon).", "r²SCAN+U single point, 9 runs (16 atoms, spin-polarised): from 13 s (60 k-points, light settings) to 22 s (60 k-points) on 4 vCPUs (Intel Xeon), summing to 2.3 min.", "r²SCAN+U single point, 15 runs (spin-polarised): from 6 s (32 atoms, 36 k-points, light settings) to 53 s (32 atoms, 192 k-points) on 16 vCPUs (Intel Xeon), summing to 4.2 min.", "r²SCAN+U relaxation, 4 runs (spin-polarised): from 9 s (16 atoms, 60 k-points, 6 steps) to 27 s (16 atoms, 128 k-points, 9 steps) on 16 vCPUs (Intel Xeon), summing to 77 s.", "r²SCAN+U search for the lowest filling of the orbitals (16 atoms, 20 k-points, spin-polarised, light settings): 18 s on 4 vCPUs (Intel Xeon).", "r²SCAN+U single point (16 atoms, 60 k-points, light settings): 13 s on 4 vCPUs (Intel Xeon).", "r²SCAN+U single point with band energies, 3 runs (32 atoms, 192 k-points, spin-polarised): from 24 s (bands at 49 k-points) to 44 s (bands at 79 k-points) on 16 vCPUs (Intel Xeon), summing to 97 s.", "Together these used 2.1 vCPU-hours."]}}